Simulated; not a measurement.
{"formula": "Cu3InTiS4", "space_group": "P2_1/m", "property": "Bader charges", "method": {"name": "r²SCAN, with Bader's analysis of the density", "program": "our DFT code", "known_error": "In our tests on over 100 crystals, our DFT code's and VASP's mean charges of an element differed by 0.01 e in the median, and by about 0.3 e at most, in perchlorates, where our DFT code's match a calculation with all the electrons."}, "notes": ["Sites are numbered by element in the order of the structure's list, and are given only where an element's atoms differ by 0.05 e or more.", "A Bader charge is not an oxidation state: in a salt it's usually smaller, and in an alloy it also counts how the atoms share the space.", "Our own script averages the atoms' charges, and gives any maximum of the density on a bond between two like atoms of a non-metal or metalloid to those atoms.", "The remaining notes are on the crystal's structure and ground state.", "r²SCAN puts Cu's and Ag's filled d levels too high, so such a compound's gap is typically 0.6 to 1.1 eV too narrow, and can close."], "caution": "The crystal's structure or ground state is in some doubt; see the notes after the results.", "values": {"mean_charges_e": {"Cu": 0.47, "In": 0.75, "Ti": 1.7, "S": -0.97}, "charges_of_unlike_sites_e": {"Cu1": 0.43, "Cu2": 0.5}, "mean_basin_volumes_Å3": {"Cu": 12.8, "In": 32.5, "Ti": 9.9, "S": 26.9}}, "structure": {"cell": {"a": 5.561, "b": 7.382, "c": 9.665, "beta": 108.25}, "sites": [["Cu", "2e", 0.1374, 0.25, 0.2861], ["Cu", "4f", 0.2684, 0.0075, 0.4972], ["In", "2e", 0.0466, 0.25, 0.8752], ["Ti", "2e", 0.6332, 0.25, 0.2775], ["S", "2e", 0.7822, 0.25, 0.089], ["S", "2e", 0.9744, 0.25, 0.4926], ["S", "4f", 0.3954, 0.5018, 0.2882]], "relaxed_in": "r²SCAN", "starting_structure": "a calculated one from the Open Quantum Materials Database"}, "ground_state": {"method": "r²SCAN", "program": "our DFT code", "energy_above_hull_meV_per_atom": 122, "magnetic_order": "none"}, "notes_on_the_results": {"notes": ["The remaining notes are on the crystal's structure and ground state.", "The crystal's relaxation moved far from the starting structure."]}, "run_times": {"this_property": ["Our DFT code, r²SCAN single point with Bader charges (18 atoms, 108 k-points): 24 s on 16 vCPUs (AMD EPYC)."]}}